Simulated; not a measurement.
{"formula": "WCoIr2", "space_group": "Cmcm", "property": "magnetic ground state among collinear orders", "method": {"name": "r²SCAN", "program": "dft", "known_error": "On metals of V to Ni other than oxides and halides in our tests, it told rightly whether a magnet has a net moment or is an antiferromagnet in 82 of 96, made strong magnets' net moments 14% too large on average, and gave moments to 13 of 22 that have no magnetic order. Its competing phases and elements may have used any of our builds. Put on one zero, their energies agreed within 0.13 meV per atom in nine of ten, but about one magnetic run in fifty ended in another state."}, "notes": ["The moments are spins alone, and a site's is that within a sphere whose radius is about 0.4 of its atom's shortest bond.", "The values with spin–orbit coupling rest on a further run, with no atom moved and the spins started along c. All the others leave it out.", "r²SCAN puts the magnetic metals Cr, Fe and Co too low in energy beside many of their compounds, so one that has been made can seem unstable, most of all where that element is among its competing phases.", "Plain r²SCAN's moments in the antiferromagnetic metals that we tested were about right where the measured ones are large, but 1 to 2 μB too high where those are about 2 μB or less. Plain r²SCAN also gives moments, small or large, to many metals that have no magnetic order."], "caution": "Some of these results are doubtful; see the notes after them.", "values": {"magnetic_order": "antiferromagnetic", "kind_of_order_is_decided_in_this_method": true, "net_moment_μB_per_formula_unit": 0.0, "site_moments_μB": {"Co": [1.57, -1.57], "Ir": [0.07, -0.07]}, "with_spin_orbit": {"sizes_of_spin_moments_μB": {"Co": 1.55}}, "without_it_on_the_same_k_points": {"sizes_of_spin_moments_μB": {"Co": 1.57}}, "list_of_orders": [{"order": "the ground state's order (spins opposed in all of the Co–Co pairs at 3.76 Å and none at 3.82 Å)", "energy_meV_per_magnetic_atom": -52}, {"order": "spins opposed in all of the Co–Co pairs at 3.76 Å and half at 3.82 Å", "energy_meV_per_magnetic_atom": -17.1}, {"order": "spins opposed in none of the Co–Co pairs at 3.76 Å and all at 3.82 Å", "energy_meV_per_magnetic_atom": -8.7}, {"order": "spins opposed in all of the Co–Co pairs at 3.76 Å and all at 3.82 Å", "energy_meV_per_magnetic_atom": -5.1}, {"order": "parallel spins", "energy_meV_per_magnetic_atom": 0}]}, "structure": {"cell": {"a": 5.425, "b": 9.358, "c": 4.313}, "sites": [["W", "4c", 0, 0.1704, 0.25], ["Co", "4c", 0, 0.6652, 0.25], ["Ir", "8g", 0.2458, 0.4107, 0.25]], "relaxed_in": "r²SCAN", "starting_structure": "a calculated one from the Open Quantum Materials Database"}, "ground_state": {"method": "r²SCAN", "program": "dft", "energy_above_hull_meV_per_atom": 25}, "notes_on_the_results": {"notes": ["By their coarse meshes of k-points, the list's energies can be several meV off.", "Spins are opposed in all of the Co–Co pairs at 3.77 Å and in none at 3.81 Å. The spins form alternating (101) layers, 1.7 Å apart.", "This is the lowest state found from ten collinear starts. The list's distances and energies, per Co, are from rougher runs with fewer k-points, on the structure relaxed from parallel spins. With the two compared states relaxed and with the full k-points, this state lies 48 meV per Co below parallel spins. The list leaves out further states, from +26 up."]}}